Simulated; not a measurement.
{"formula": "Cu3MgMn4O12", "space_group": "Im-3", "property": "band gap", "method": {"name": "HSE06, without phonons or spin–orbit coupling", "program": "dft", "known_error": "In our tests on 44 magnetic insulators of 3d metals, HSE06 missed the measured gap, mostly an edge of absorption, by 0.7 eV on average, and was usually too wide."}, "notes": ["The least direct gap is taken within one spin.", "HSE06 can hold up moments and open a false gap in a compound that is really a metal, as many with one d electron or a mixed valence are.", "The remaining notes are on the crystal's structure and ground state.", "r²SCAN binds monovalent Cu in oxides too weakly against divalent Cu and the metal, by about 0.1 eV for each Cu atom in our test against measurement. So it makes Cu₂O unstable against CuO and Cu, though the real one is stable.", "r²SCAN+U can choose the wrong magnetic order, or give one to a crystal that really has none."], "values": {"band_gap_eV": 1.36, "gap_type": "between opposite spins", "valence_top_at": "H", "conduction_bottom_at": "Γ", "least_direct_gap_eV": 2.11, "least_direct_gap_at": "Γ", "sizes_of_the_largest_moments_within_atomic_spheres_μB": {"Mn": 2.59, "Cu": 0.71}}, "structure": {"cell": {"a": 7.16}, "sites": [["Cu", "6b", 0, 0.5, 0.5], ["Mg", "2a", 0, 0, 0], ["Mn", "8c", 0.25, 0.25, 0.25], ["O", "24g", 0, 0.1787, 0.2989]], "relaxed_in": "r²SCAN+U (U = 1.7 eV on Mn)", "starting_structure": "a calculated one from the Alexandria database"}, "ground_state": {"method": "r²SCAN+U", "program": "dft", "energy_above_hull_meV_per_atom": 66, "band_gap_eV": 0.13, "magnetic_order": "ferrimagnetic"}, "notes_on_the_results": {"notes": ["The valence top is in the minority spin, and the conduction bottom in the other."]}, "run_times": {"this_property": ["HSE06 single point with band energies, 2 runs (20 atoms, 32 k-points, spin-polarised): 18 s (bands at 1 k-point) and 25 s (bands at 2 k-points) on 16 vCPUs (AMD EPYC)."]}}